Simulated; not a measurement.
{"material": "amorphous Al₇₈Ca₁₄Sr₈ oxynitride with 37% N", "family": "silicate glasses and oxynitrides", "design": {"base": "Al", "second": "Sr", "second_percent": 8, "third": "Ca", "third_percent": 14, "fourth": null, "fourth_percent": 0, "nitrogen": 37}, "nominal_atomic_percent": {"Al": 35.9, "Ca": 6.44, "N": 19.97, "O": 34.01, "Sr": 3.68}, "method": "One cell of this glass, which learned potentials quenched from the melt and DFT then relaxed. One cell's values scatter about the glass's. Springs kept the hot anions from pairing. So fast a quench leaves more disorder than a real glass has, and the composition may really crystallise or unmix. VASP then calculated the cells in r²SCAN+rVV10 at one k-point, without spin. A cell counts as relaxed if no force is over 0.15 eV/Å. A learned potential proposes how the ions follow a strain or a field, and directions in which it slides are pinned. That can leave one cell's modulus a fifth too high. The moduli are Voigt's averages, an upper bound. Neighbours are counted within 1.32 times the cation's usual distance to its three nearest anions, and their means are over the cations. The mean bond length averages each kind of bond's median. The formation energy is from the elements' crystals and molecules, whose runs had their own cutoff and k-meshes, with no correction. The electrons' responses are plain r²SCAN's. The spectrum is of independent electrons on a finer mesh, with the empty bands raised by HSE06's shift. Tauc's line is fitted where α is 30,000 to 200,000 per cm, and no gap is given where it ends well below the cells' lowest transitions. The index is at 633 nm, from ε∞ in a finite field, with that spectrum's dispersion.", "check_against_measurements": {"summary": "Against measurements on dense films and bulk glasses of oxides and oxynitrides, this method's mean error, and its root-mean-square error in a change, were: density 1% low and 5% (45 cases); Young's modulus 18% low and 21% (29 cases); index 1% high and 3% (34 cases); dielectric constant κ 3% low and 37% (76 cases); Tauc gap 13% low and 23% (31 cases, and 1 with no value). Over amorphous materials of all sorts, they were 1% high and 2% for 50 bond lengths, and 1% high and 13% for 53 coordination numbers. No formation energy or thermal conductivity was compared.", "properties": {"density": {"bar": "met", "least_change_taken_as_resolved": "12%"}, "Young's modulus": {"bar": "missed, with an error in a change of 21% (23% among films), against a bar of 11% and 64% for predicting no change", "least_change_taken_as_resolved": "26%"}, "refractive index": {"bar": "missed, with an error in a change of 4.1% among films, against a bar of 3.5% and 19% for predicting no change", "least_change_taken_as_resolved": "7%"}, "dielectric constant κ": {"bar": "missed, with an error in a change of 37% (45% among films), against a bar of 15% and 90% for predicting no change", "least_change_taken_as_resolved": "45%"}, "Tauc gap": {"bar": "missed, with an error in a change of 23%, against a bar of 9% and 39% for predicting no change", "least_change_taken_as_resolved": "26%"}, "mean bond length": {"bar": "missed, with an error in a change of 2.7% among films, against a bar of 2% and 22% for predicting no change", "least_change_taken_as_resolved": "4%"}, "mean coordination number": {"bar": "missed, with an error in a change of 13% (15% among films), against a bar of 10% and 69% for predicting no change", "least_change_taken_as_resolved": "17%"}}}, "atoms_in_the_cell": {"Al": 36, "Ca": 7, "N": 20, "O": 35, "Sr": 4}, "density_g_per_cm3": 3.19, "youngs_modulus_gpa": 135.98, "mean_coordination": 4.511, "mean_bond_length_angstrom": 2.024, "formation_energy_ev_per_atom": -2.513, "static_dielectric_constant": 10.758, "refractive_index": 1.846, "tauc_gap_ev": 4.137, "bulk_modulus_gpa": 108.42, "shear_modulus_gpa": 52.666, "electronic_dielectric_constant": 3.316, "hse06_gap_between_levels_at_gamma_ev": 3.985, "failures": [], "structure_from_the_learned_potential": {"cubic_cell_side_angstrom": 10.842, "positions_angstrom": {"Al": [[6.284, 6.355, 2.512], [0.736, 2.998, 6.188], [4.978, 10.521, 6.29], [7.062, 9.312, 1.959], [8.195, 5.914, 6.833], [8.311, 4.599, 0.724], [4.115, 8.893, 0.378], [6.345, 2.32, 7.436], [5.85, 1.538, 4.454], [7.882, 1.167, 10.71], [4.429, 7.418, 5.201], [4.267, 9.702, 3.484], [2.87, 1.308, 4.622], [6.63, 4.532, 8.7], [1.544, 3.944, 8.997], [8.976, 4.7, 3.772], [2.383, 0.237, 10.119], [2.61, 9.296, 7.074], [2.324, 2.913, 0.648], [5.318, 0.345, 9.308], [9.002, 8.566, 7.34], [10.597, 2.445, 0.354], [0.376, 5.214, 1.579], [2.835, 1.339, 7.841], [10.204, 5.205, 9.526], [3.142, 6.499, 2.825], [4.449, 2.893, 9.897], [3.463, 5.745, 0.38], [8.596, 2.936, 5.604], [7.92, 2.78, 2.495], [7.771, 10.649, 7.947], [1.635, 8.651, 4.401], [0.286, 2.486, 3.124], [1.627, 10.542, 2.129], [9.316, 2.515, 8.47], [1.017, 5.513, 4.469]], "Ca": [[5.159, 0.77, 1.42], [10.757, 10.781, 7.66], [4.447, 7.164, 8.136], [0.579, 6.789, 7.101], [4.546, 3.793, 2.866], [7.123, 8.803, 5.112], [3.635, 4.065, 6.291]], "N": [[4.6, 5.864, 1.867], [2.987, 4.165, 10.232], [1.22, 2.121, 4.672], [0.83, 3.439, 1.574], [10.517, 5.407, 3.253], [6.084, 0.491, 7.624], [1.926, 2.846, 7.571], [3.745, 1.25, 9.415], [10.536, 3.377, 9.514], [9.805, 5.758, 0.401], [8.701, 2.62, 0.81], [3.055, 0.194, 3.191], [8.798, 0.857, 9.081], [9.227, 2.727, 3.837], [7.573, 4.78, 2.5], [5.592, 10.594, 4.562], [5.19, 3.485, 8.262], [2.469, 9.815, 0.555], [4.378, 8.849, 6.491], [3.323, 8.084, 3.816]], "O": [[6.939, 2.274, 5.702], [2.311, 7.887, 8.016], [2.637, 5.139, 3.841], [3.985, 2.57, 1.078], [7.476, 10.622, 0.89], [8.432, 4.72, 5.514], [0.843, 7.199, 4.888], [1.004, 5.639, 9.031], [8.702, 7.416, 6.075], [10.424, 8.628, 8.287], [4.321, 2.466, 4.684], [4.068, 6.095, 6.223], [1.346, 1.577, 10.665], [7.803, 3.324, 7.955], [7.25, 7.58, 1.564], [7.579, 8.929, 8.298], [3.808, 7.298, 10.451], [8.834, 10.202, 6.497], [6.365, 2.084, 2.866], [0.695, 4.729, 5.989], [5.175, 9.334, 1.918], [8.194, 9.416, 3.312], [5.162, 9.641, 10.044], [5.948, 7.108, 4.16], [7.1, 4.926, 10.33], [9.28, 5.892, 8.216], [6.161, 1.62, 10.311], [9.902, 2.348, 6.715], [0.239, 0.919, 2.182], [1.997, 10.598, 8.375], [6.692, 6.02, 7.771], [3.444, 0.671, 6.325], [0.689, 9.271, 3.025], [1.369, 9.677, 5.837], [1.915, 6.249, 1.379]], "Sr": [[9.968, 0.002, 4.242], [1.238, 7.884, 10.083], [7.686, 7.316, 10.004], [9.717, 7.663, 2.644]]}}, "structure_relaxed_by_dft": {"cubic_cell_side_angstrom": 10.833, "positions_angstrom": {"Al": [[6.279, 6.35, 2.518], [0.727, 2.989, 6.187], [4.977, 10.514, 6.28], [7.043, 9.301, 1.958], [8.187, 5.908, 6.825], [8.293, 4.594, 0.726], [4.109, 8.875, 0.383], [6.331, 2.32, 7.418], [5.849, 1.532, 4.44], [7.873, 1.17, 10.709], [4.432, 7.416, 5.204], [4.258, 9.695, 3.483], [2.868, 1.31, 4.613], [6.613, 4.527, 8.687], [1.539, 3.928, 8.995], [8.958, 4.693, 3.774], [2.381, 0.241, 10.112], [2.612, 9.29, 7.07], [2.326, 2.914, 0.66], [5.32, 0.338, 9.304], [9.007, 8.559, 7.329], [10.589, 2.429, 0.363], [0.371, 5.21, 1.576], [2.846, 1.343, 7.831], [10.196, 5.202, 9.518], [3.14, 6.484, 2.833], [4.448, 2.896, 9.884], [3.454, 5.733, 0.382], [8.584, 2.932, 5.609], [7.917, 2.772, 2.494], [7.773, 10.642, 7.943], [1.63, 8.648, 4.397], [0.285, 2.486, 3.123], [1.618, 10.539, 2.123], [9.308, 2.517, 8.467], [1.005, 5.51, 4.466]], "Ca": [[5.133, 0.763, 1.411], [10.771, 10.779, 7.625], [4.459, 7.171, 8.138], [0.585, 6.779, 7.099], [4.614, 3.789, 2.853], [7.121, 8.799, 5.123], [3.572, 4.089, 6.213]], "N": [[4.595, 5.866, 1.867], [2.984, 4.16, 10.229], [1.225, 2.125, 4.667], [0.827, 3.438, 1.576], [10.496, 5.404, 3.249], [6.081, 0.484, 7.613], [1.916, 2.834, 7.567], [3.748, 1.247, 9.413], [10.532, 3.373, 9.512], [9.788, 5.753, 0.402], [8.696, 2.625, 0.81], [3.048, 0.194, 3.184], [8.79, 0.858, 9.082], [9.223, 2.732, 3.837], [7.55, 4.764, 2.502], [5.59, 10.576, 4.548], [5.173, 3.483, 8.245], [2.473, 9.809, 0.563], [4.381, 8.843, 6.485], [3.321, 8.074, 3.818]], "O": [[6.932, 2.261, 5.691], [2.315, 7.871, 7.996], [2.637, 5.135, 3.864], [3.993, 2.581, 1.088], [7.468, 10.608, 0.89], [8.416, 4.714, 5.513], [0.841, 7.196, 4.887], [1.005, 5.629, 9.022], [8.699, 7.409, 6.064], [10.429, 8.631, 8.278], [4.324, 2.461, 4.659], [4.083, 6.097, 6.235], [1.35, 1.576, 10.661], [7.796, 3.325, 7.938], [7.24, 7.568, 1.567], [7.58, 8.92, 8.283], [3.798, 7.286, 10.44], [8.832, 10.196, 6.493], [6.366, 2.066, 2.851], [0.699, 4.723, 5.99], [5.162, 9.318, 1.917], [8.174, 9.401, 3.315], [5.157, 9.622, 10.038], [5.947, 7.104, 4.164], [7.076, 4.912, 10.324], [9.277, 5.896, 8.208], [6.155, 1.616, 10.308], [9.894, 2.341, 6.711], [0.228, 0.925, 2.17], [2.011, 10.582, 8.365], [6.691, 6.026, 7.776], [3.449, 0.675, 6.315], [0.681, 9.271, 3.027], [1.372, 9.676, 5.834], [1.913, 6.239, 1.388]], "Sr": [[9.93, 10.833, 4.222], [1.238, 7.881, 10.063], [7.664, 7.314, 9.994], [9.708, 7.66, 2.632]]}}, "run_times": ["melt and quench on the learned potential PET-MAD-S 1.6 (with VASP's single points, to correct its pressure), 6 runs (100 to 102 atoms): 6,044 to 10,255 s each on 4 vCPUs (AMD EPYC).", "r²SCAN+rVV10 relaxation in VASP, 6 runs (100 to 102 atoms): 239 to 1,529 s each on 16 vCPUs (AMD EPYC).", "r²SCAN response to a field in VASP, 4 runs (100 to 102 atoms): 1,301 to 1,741 s each on 16 vCPUs (AMD EPYC).", "r²SCAN+rVV10 force constants in VASP, 4 runs (100 to 102 atoms): 409 to 783 s each on 16 vCPUs (AMD EPYC, Intel Xeon).", "r²SCAN+rVV10 elastic constants in VASP, 6 runs (100 to 102 atoms): 560 to 1,495 s each on 16 vCPUs (AMD EPYC, Intel Xeon).", "HSE06 levels in VASP, 4 runs (100 to 102 atoms): 149 to 246 s each on 16 vCPUs (AMD EPYC, Intel Xeon).", "r²SCAN optical spectrum in VASP, 4 runs (100 to 102 atoms): 598 to 1,785 s each on 16 vCPUs (AMD EPYC, Intel Xeon)."]}